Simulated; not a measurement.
{"series": "Cl, at the vacancy that O233 leaves in a stack of orthorhombic HfO₂(100) on amorphous SiO₂, and in stacks of the same bonding, by the share of Zr among Hf and Zr", "what_changes": "the share of Zr among Hf and Zr", "about": "These values are gathered from the members' own records, and the series may have further members that aren't given here. A pair of members is compared in the methods that have both. The methods disagree on it if two put it in opposite orders, each by more than any stated margin, and it's otherwise too close to tell if one is within that margin. Signs are counted likewise. A percentage is null where the mean size is within the margin. Agreement between methods doesn't show that they're right.", "quantities": [{"quantity": "the binding energy against the free atoms or radicals, in eV, with the Fermi level at mid-gap in the material that each member names", "methods_and_checks": [{"for": ["0%: a vacancy of O, with orthorhombic HfO₂"], "about": "Plane-wave PAW DFT, with waves that fade out about a cutoff of 510 eV and end at 561, the one k-point (¼, ¼, ¼) and 0.01 eV of Gaussian smearing. The meta-GGA r²SCAN and the screened hybrid HSE06 each relaxed all the atoms, at a fixed lattice. The learned potential PET-MAD proposed the forms. Each defect is in its lowest held charge, and a group such as OH is whole unless a note says otherwise. A layer's band edges are calculated apart, in the same functional on a k-mesh, and lined up by the potential at its inner atoms. They are the bulk material's, and lack a thin layer's confinement, though a monolayer's are those of the lone sheet. A crystal's have r²SCAN's shift from spin–orbit coupling, which nothing else has, and a glass's lie in the tails of its bands. Against 10 measured activation energies of H₂'s reaction with dangling bonds and of the H's loss, with zero-point terms, HSE06 was 0.35 eV off on average (16% of their size). That missed our marks, but beat predicting no change between like cases. The others' mean misses were: HISS 0.36 eV (17%), r²SCAN 0.39 eV (18%). At the Si and Ge of a channel, its barriers counted from H₂ in the gas were on average 0.33 eV too low (21%), and its energies to free an H atom 0.48 eV too high (18%). Some of the measured barriers count from H₂ dissolved in the oxide, which could move that first error by 0.1 eV (6%) either way. Those are all in Si, SiGe, SiC or SiO₂, and no other material's, passivant's or step's energy was checked. r²SCAN's anharmonic X–H stretches were on average 2.6% from 12 measured ones, some of them on free surfaces. That failed our check, as it did no better between like cases than predicting no change. Against 10 measured levels of dangling bonds at Si and SiC under SiO₂, HSE06 was 0.58 eV off on average (28% of the gap). That failed our check, as it did no better between like cases than predicting no change. On Si its +1/0 levels were on average 0.31 eV too low (28%), and its 0/−1 levels 0.13 eV too high (12%). On SiC those of a C adatom over a second-layer C, which may not be the measured centre, were 2.01 eV too high (62%). Against 46 measured levels of main-group defects in bulk crystals, placed in the middle of such stacks' channels, HSE06 gave a value for 43, and was 0.13 eV off on average (7% of the gap). That missed our marks, but beat predicting no change between like cases. Against 24 measured levels of transition metals placed likewise, HSE06 was 0.18 eV off on average (13% of the gap). That passed our check. Against 9 measured levels in insulators, which are less surely assigned, HSE06 gave a value for 7, and was 0.54 eV off on average (8% of the insulator's calculated gap), mostly too low. That missed our marks, but beat predicting no change between like cases. Against 36 measured valence offsets at insulators, HSE06 was 0.73 eV off on average (36% of their size), mostly too low. That missed our marks, but beat predicting no change between like cases. HSE06's isotropic hyperfine couplings were a median of 22% from 9 measured ones. That missed our marks, but beat predicting no change between like cases. For orthorhombic HfO₂(100) on amorphous SiO₂, the HSE06 barrier for holes from orthorhombic HfO₂ into amorphous SiO₂, as a mean over its interfaces, is 0.52 eV (52%) under the median of 2 laboratories' measurements."}, {"for": ["50%: a vacancy of O, with orthorhombic Hf₀.₅Zr₀.₅O₂"], "about": "Plane-wave PAW DFT, with waves that fade out about a cutoff of 510 eV and end at 561, the one k-point (¼, ¼, ¼) and 0.01 eV of Gaussian smearing. The meta-GGA r²SCAN and the screened hybrid HSE06 each relaxed all the atoms, at a fixed lattice. The learned potential PET-MAD proposed the forms. Each defect is in its lowest held charge, and a group such as OH is whole unless a note says otherwise. A layer's band edges are calculated apart, in the same functional on a k-mesh, and lined up by the potential at its inner atoms. They are the bulk material's, and lack a thin layer's confinement, though a monolayer's are those of the lone sheet. A crystal's have r²SCAN's shift from spin–orbit coupling, which nothing else has, and a glass's lie in the tails of its bands. Against 10 measured activation energies of H₂'s reaction with dangling bonds and of the H's loss, with zero-point terms, HSE06 was 0.35 eV off on average (16% of their size). That missed our marks, but beat predicting no change between like cases. The others' mean misses were: HISS 0.36 eV (17%), r²SCAN 0.39 eV (18%). At the Si and Ge of a channel, its barriers counted from H₂ in the gas were on average 0.33 eV too low (21%), and its energies to free an H atom 0.48 eV too high (18%). Some of the measured barriers count from H₂ dissolved in the oxide, which could move that first error by 0.1 eV (6%) either way. Those are all in Si, SiGe, SiC or SiO₂, and no other material's, passivant's or step's energy was checked. r²SCAN's anharmonic X–H stretches were on average 2.6% from 12 measured ones, some of them on free surfaces. That failed our check, as it did no better between like cases than predicting no change. Against 10 measured levels of dangling bonds at Si and SiC under SiO₂, HSE06 was 0.58 eV off on average (28% of the gap). That failed our check, as it did no better between like cases than predicting no change. On Si its +1/0 levels were on average 0.31 eV too low (28%), and its 0/−1 levels 0.13 eV too high (12%). On SiC those of a C adatom over a second-layer C, which may not be the measured centre, were 2.01 eV too high (62%). Against 46 measured levels of main-group defects in bulk crystals, placed in the middle of such stacks' channels, HSE06 gave a value for 43, and was 0.13 eV off on average (7% of the gap). That missed our marks, but beat predicting no change between like cases. Against 24 measured levels of transition metals placed likewise, HSE06 was 0.18 eV off on average (13% of the gap). That passed our check. Against 9 measured levels in insulators, which are less surely assigned, HSE06 gave a value for 7, and was 0.54 eV off on average (8% of the insulator's calculated gap), mostly too low. That missed our marks, but beat predicting no change between like cases. Against 36 measured valence offsets at insulators, HSE06 was 0.73 eV off on average (36% of their size), mostly too low. That missed our marks, but beat predicting no change between like cases. HSE06's isotropic hyperfine couplings were a median of 22% from 9 measured ones. That missed our marks, but beat predicting no change between like cases."}], "members": [{"member": "0%: a vacancy of O, with orthorhombic HfO₂", "note": "At mid-gap HSE06 has the charge +2 when bare, and +1 with the passivant. In HSE06's charge +3 the passivant has left the vacancy's neighbours, and bonds only to O243. That charge's energies and levels are those of the open vacancy with the passivant beside it. Bare: In HSE06 these atoms have left their sites in the clean stack, by up to 1.6 Å: in charge +1, Si169. The energies and levels of such a charge include that rearrangement. With the passivant: In HSE06 these atoms have left their sites in the clean stack, by up to 2.1 Å: in charge +2, +1 and 0, Si169; in charge −1, Si169, O213 and O254. The energies and levels of such a charge include that rearrangement.", "HSE06": 2.28, "HISS": 2.27, "r²SCAN": 2.75}, {"member": "50%: a vacancy of O, with orthorhombic Hf₀.₅Zr₀.₅O₂", "note": "At mid-gap HSE06 has the charge +2 when bare, and +1 with the passivant. With the passivant: In HSE06 these atoms have left their sites in the clean stack, by up to 1.8 Å: in charge +2, +1, 0 and −1, Si169. The energies and levels of such a charge include that rearrangement. With the passivant: In charge 0 the atoms ended in different forms in HSE06 and r²SCAN, so part of their difference is one of structure.", "HSE06": 2.0, "HISS": 1.99, "r²SCAN": 2.45}], "agreement": {"margin": 0.05, "all methods": {"on_each_member's_sign": {"agree": 2, "disagree": 0}, "on_each_pair's_order": {"agree": 1, "disagree": 0}}, "HISS against HSE06": {"on_each_member's_sign": {"agree": 2, "disagree": 0}, "on_each_pair's_order": {"agree": 1, "disagree": 0}, "mean_difference": -0.01, "mean_absolute_difference_as_percent_of_the_mean_size": 0.5, "mean_absolute_difference_in_changes_between_members_as_percent_of_their_mean_size": 0.0}, "r²SCAN against HSE06": {"on_each_member's_sign": {"agree": 2, "disagree": 0}, "on_each_pair's_order": {"agree": 1, "disagree": 0}, "mean_difference": 0.46, "mean_absolute_difference_as_percent_of_the_mean_size": 21.5, "mean_absolute_difference_in_changes_between_members_as_percent_of_their_mean_size": 7.1}}}, {"quantity": "the energy that passivation takes up, in eV, with atoms exchanged with their elements and the Fermi level at mid-gap in the material that each member names", "methods_and_checks": [{"for": ["0%: a vacancy of O, with orthorhombic HfO₂"], "about": "Plane-wave PAW DFT, with waves that fade out about a cutoff of 510 eV and end at 561, the one k-point (¼, ¼, ¼) and 0.01 eV of Gaussian smearing. The meta-GGA r²SCAN and the screened hybrid HSE06 each relaxed all the atoms, at a fixed lattice. The learned potential PET-MAD proposed the forms. Each defect is in its lowest held charge, and a group such as OH is whole unless a note says otherwise. A layer's band edges are calculated apart, in the same functional on a k-mesh, and lined up by the potential at its inner atoms. They are the bulk material's, and lack a thin layer's confinement, though a monolayer's are those of the lone sheet. A crystal's have r²SCAN's shift from spin–orbit coupling, which nothing else has, and a glass's lie in the tails of its bands. Against 10 measured activation energies of H₂'s reaction with dangling bonds and of the H's loss, with zero-point terms, HSE06 was 0.35 eV off on average (16% of their size). That missed our marks, but beat predicting no change between like cases. The others' mean misses were: HISS 0.36 eV (17%), r²SCAN 0.39 eV (18%). At the Si and Ge of a channel, its barriers counted from H₂ in the gas were on average 0.33 eV too low (21%), and its energies to free an H atom 0.48 eV too high (18%). Some of the measured barriers count from H₂ dissolved in the oxide, which could move that first error by 0.1 eV (6%) either way. Those are all in Si, SiGe, SiC or SiO₂, and no other material's, passivant's or step's energy was checked. r²SCAN's anharmonic X–H stretches were on average 2.6% from 12 measured ones, some of them on free surfaces. That failed our check, as it did no better between like cases than predicting no change. Against 10 measured levels of dangling bonds at Si and SiC under SiO₂, HSE06 was 0.58 eV off on average (28% of the gap). That failed our check, as it did no better between like cases than predicting no change. On Si its +1/0 levels were on average 0.31 eV too low (28%), and its 0/−1 levels 0.13 eV too high (12%). On SiC those of a C adatom over a second-layer C, which may not be the measured centre, were 2.01 eV too high (62%). Against 46 measured levels of main-group defects in bulk crystals, placed in the middle of such stacks' channels, HSE06 gave a value for 43, and was 0.13 eV off on average (7% of the gap). That missed our marks, but beat predicting no change between like cases. Against 24 measured levels of transition metals placed likewise, HSE06 was 0.18 eV off on average (13% of the gap). That passed our check. Against 9 measured levels in insulators, which are less surely assigned, HSE06 gave a value for 7, and was 0.54 eV off on average (8% of the insulator's calculated gap), mostly too low. That missed our marks, but beat predicting no change between like cases. Against 36 measured valence offsets at insulators, HSE06 was 0.73 eV off on average (36% of their size), mostly too low. That missed our marks, but beat predicting no change between like cases. HSE06's isotropic hyperfine couplings were a median of 22% from 9 measured ones. That missed our marks, but beat predicting no change between like cases. For orthorhombic HfO₂(100) on amorphous SiO₂, the HSE06 barrier for holes from orthorhombic HfO₂ into amorphous SiO₂, as a mean over its interfaces, is 0.52 eV (52%) under the median of 2 laboratories' measurements."}, {"for": ["50%: a vacancy of O, with orthorhombic Hf₀.₅Zr₀.₅O₂"], "about": "Plane-wave PAW DFT, with waves that fade out about a cutoff of 510 eV and end at 561, the one k-point (¼, ¼, ¼) and 0.01 eV of Gaussian smearing. The meta-GGA r²SCAN and the screened hybrid HSE06 each relaxed all the atoms, at a fixed lattice. The learned potential PET-MAD proposed the forms. Each defect is in its lowest held charge, and a group such as OH is whole unless a note says otherwise. A layer's band edges are calculated apart, in the same functional on a k-mesh, and lined up by the potential at its inner atoms. They are the bulk material's, and lack a thin layer's confinement, though a monolayer's are those of the lone sheet. A crystal's have r²SCAN's shift from spin–orbit coupling, which nothing else has, and a glass's lie in the tails of its bands. Against 10 measured activation energies of H₂'s reaction with dangling bonds and of the H's loss, with zero-point terms, HSE06 was 0.35 eV off on average (16% of their size). That missed our marks, but beat predicting no change between like cases. The others' mean misses were: HISS 0.36 eV (17%), r²SCAN 0.39 eV (18%). At the Si and Ge of a channel, its barriers counted from H₂ in the gas were on average 0.33 eV too low (21%), and its energies to free an H atom 0.48 eV too high (18%). Some of the measured barriers count from H₂ dissolved in the oxide, which could move that first error by 0.1 eV (6%) either way. Those are all in Si, SiGe, SiC or SiO₂, and no other material's, passivant's or step's energy was checked. r²SCAN's anharmonic X–H stretches were on average 2.6% from 12 measured ones, some of them on free surfaces. That failed our check, as it did no better between like cases than predicting no change. Against 10 measured levels of dangling bonds at Si and SiC under SiO₂, HSE06 was 0.58 eV off on average (28% of the gap). That failed our check, as it did no better between like cases than predicting no change. On Si its +1/0 levels were on average 0.31 eV too low (28%), and its 0/−1 levels 0.13 eV too high (12%). On SiC those of a C adatom over a second-layer C, which may not be the measured centre, were 2.01 eV too high (62%). Against 46 measured levels of main-group defects in bulk crystals, placed in the middle of such stacks' channels, HSE06 gave a value for 43, and was 0.13 eV off on average (7% of the gap). That missed our marks, but beat predicting no change between like cases. Against 24 measured levels of transition metals placed likewise, HSE06 was 0.18 eV off on average (13% of the gap). That passed our check. Against 9 measured levels in insulators, which are less surely assigned, HSE06 gave a value for 7, and was 0.54 eV off on average (8% of the insulator's calculated gap), mostly too low. That missed our marks, but beat predicting no change between like cases. Against 36 measured valence offsets at insulators, HSE06 was 0.73 eV off on average (36% of their size), mostly too low. That missed our marks, but beat predicting no change between like cases. HSE06's isotropic hyperfine couplings were a median of 22% from 9 measured ones. That missed our marks, but beat predicting no change between like cases."}], "members": [{"member": "0%: a vacancy of O, with orthorhombic HfO₂", "note": "At mid-gap HSE06 has the charge +2 when bare, and +1 with the passivant. In HSE06's charge +3 the passivant has left the vacancy's neighbours, and bonds only to O243. That charge's energies and levels are those of the open vacancy with the passivant beside it. Bare: In HSE06 these atoms have left their sites in the clean stack, by up to 1.6 Å: in charge +1, Si169. The energies and levels of such a charge include that rearrangement. With the passivant: In HSE06 these atoms have left their sites in the clean stack, by up to 2.1 Å: in charge +2, +1 and 0, Si169; in charge −1, Si169, O213 and O254. The energies and levels of such a charge include that rearrangement.", "HSE06": -0.98, "HISS": -1.07, "r²SCAN": -1.45}, {"member": "50%: a vacancy of O, with orthorhombic Hf₀.₅Zr₀.₅O₂", "note": "At mid-gap HSE06 has the charge +2 when bare, and +1 with the passivant. With the passivant: In HSE06 these atoms have left their sites in the clean stack, by up to 1.8 Å: in charge +2, +1, 0 and −1, Si169. The energies and levels of such a charge include that rearrangement. With the passivant: In charge 0 the atoms ended in different forms in HSE06 and r²SCAN, so part of their difference is one of structure.", "HSE06": -0.69, "HISS": -0.78, "r²SCAN": -1.15}], "agreement": {"margin": 0.05, "all methods": {"on_each_member's_sign": {"agree": 2, "disagree": 0}, "on_each_pair's_order": {"agree": 1, "disagree": 0}}, "HISS against HSE06": {"on_each_member's_sign": {"agree": 2, "disagree": 0}, "on_each_pair's_order": {"agree": 1, "disagree": 0}, "mean_difference": -0.09, "mean_absolute_difference_as_percent_of_the_mean_size": 10.8, "mean_absolute_difference_in_changes_between_members_as_percent_of_their_mean_size": 0.0}, "r²SCAN against HSE06": {"on_each_member's_sign": {"agree": 2, "disagree": 0}, "on_each_pair's_order": {"agree": 1, "disagree": 0}, "mean_difference": -0.465, "mean_absolute_difference_as_percent_of_the_mean_size": 55.7, "mean_absolute_difference_in_changes_between_members_as_percent_of_their_mean_size": 3.4}}}, {"quantity": "the level +3/+2 with the passivant, in eV over the valence edge of the material that each member names", "methods_and_checks": [{"for": ["0%: a vacancy of O, with orthorhombic HfO₂"], "about": "Plane-wave PAW DFT, with waves that fade out about a cutoff of 510 eV and end at 561, the one k-point (¼, ¼, ¼) and 0.01 eV of Gaussian smearing. The meta-GGA r²SCAN and the screened hybrid HSE06 each relaxed all the atoms, at a fixed lattice. The learned potential PET-MAD proposed the forms. Each defect is in its lowest held charge, and a group such as OH is whole unless a note says otherwise. A layer's band edges are calculated apart, in the same functional on a k-mesh, and lined up by the potential at its inner atoms. They are the bulk material's, and lack a thin layer's confinement, though a monolayer's are those of the lone sheet. A crystal's have r²SCAN's shift from spin–orbit coupling, which nothing else has, and a glass's lie in the tails of its bands. Against 10 measured activation energies of H₂'s reaction with dangling bonds and of the H's loss, with zero-point terms, HSE06 was 0.35 eV off on average (16% of their size). That missed our marks, but beat predicting no change between like cases. The others' mean misses were: HISS 0.36 eV (17%), r²SCAN 0.39 eV (18%). At the Si and Ge of a channel, its barriers counted from H₂ in the gas were on average 0.33 eV too low (21%), and its energies to free an H atom 0.48 eV too high (18%). Some of the measured barriers count from H₂ dissolved in the oxide, which could move that first error by 0.1 eV (6%) either way. Those are all in Si, SiGe, SiC or SiO₂, and no other material's, passivant's or step's energy was checked. r²SCAN's anharmonic X–H stretches were on average 2.6% from 12 measured ones, some of them on free surfaces. That failed our check, as it did no better between like cases than predicting no change. Against 10 measured levels of dangling bonds at Si and SiC under SiO₂, HSE06 was 0.58 eV off on average (28% of the gap). That failed our check, as it did no better between like cases than predicting no change. On Si its +1/0 levels were on average 0.31 eV too low (28%), and its 0/−1 levels 0.13 eV too high (12%). On SiC those of a C adatom over a second-layer C, which may not be the measured centre, were 2.01 eV too high (62%). Against 46 measured levels of main-group defects in bulk crystals, placed in the middle of such stacks' channels, HSE06 gave a value for 43, and was 0.13 eV off on average (7% of the gap). That missed our marks, but beat predicting no change between like cases. Against 24 measured levels of transition metals placed likewise, HSE06 was 0.18 eV off on average (13% of the gap). That passed our check. Against 9 measured levels in insulators, which are less surely assigned, HSE06 gave a value for 7, and was 0.54 eV off on average (8% of the insulator's calculated gap), mostly too low. That missed our marks, but beat predicting no change between like cases. Against 36 measured valence offsets at insulators, HSE06 was 0.73 eV off on average (36% of their size), mostly too low. That missed our marks, but beat predicting no change between like cases. HSE06's isotropic hyperfine couplings were a median of 22% from 9 measured ones. That missed our marks, but beat predicting no change between like cases. For orthorhombic HfO₂(100) on amorphous SiO₂, the HSE06 barrier for holes from orthorhombic HfO₂ into amorphous SiO₂, as a mean over its interfaces, is 0.52 eV (52%) under the median of 2 laboratories' measurements."}, {"for": ["50%: a vacancy of O, with orthorhombic Hf₀.₅Zr₀.₅O₂"], "about": "Plane-wave PAW DFT, with waves that fade out about a cutoff of 510 eV and end at 561, the one k-point (¼, ¼, ¼) and 0.01 eV of Gaussian smearing. The meta-GGA r²SCAN and the screened hybrid HSE06 each relaxed all the atoms, at a fixed lattice. The learned potential PET-MAD proposed the forms. Each defect is in its lowest held charge, and a group such as OH is whole unless a note says otherwise. A layer's band edges are calculated apart, in the same functional on a k-mesh, and lined up by the potential at its inner atoms. They are the bulk material's, and lack a thin layer's confinement, though a monolayer's are those of the lone sheet. A crystal's have r²SCAN's shift from spin–orbit coupling, which nothing else has, and a glass's lie in the tails of its bands. Against 10 measured activation energies of H₂'s reaction with dangling bonds and of the H's loss, with zero-point terms, HSE06 was 0.35 eV off on average (16% of their size). That missed our marks, but beat predicting no change between like cases. The others' mean misses were: HISS 0.36 eV (17%), r²SCAN 0.39 eV (18%). At the Si and Ge of a channel, its barriers counted from H₂ in the gas were on average 0.33 eV too low (21%), and its energies to free an H atom 0.48 eV too high (18%). Some of the measured barriers count from H₂ dissolved in the oxide, which could move that first error by 0.1 eV (6%) either way. Those are all in Si, SiGe, SiC or SiO₂, and no other material's, passivant's or step's energy was checked. r²SCAN's anharmonic X–H stretches were on average 2.6% from 12 measured ones, some of them on free surfaces. That failed our check, as it did no better between like cases than predicting no change. Against 10 measured levels of dangling bonds at Si and SiC under SiO₂, HSE06 was 0.58 eV off on average (28% of the gap). That failed our check, as it did no better between like cases than predicting no change. On Si its +1/0 levels were on average 0.31 eV too low (28%), and its 0/−1 levels 0.13 eV too high (12%). On SiC those of a C adatom over a second-layer C, which may not be the measured centre, were 2.01 eV too high (62%). Against 46 measured levels of main-group defects in bulk crystals, placed in the middle of such stacks' channels, HSE06 gave a value for 43, and was 0.13 eV off on average (7% of the gap). That missed our marks, but beat predicting no change between like cases. Against 24 measured levels of transition metals placed likewise, HSE06 was 0.18 eV off on average (13% of the gap). That passed our check. Against 9 measured levels in insulators, which are less surely assigned, HSE06 gave a value for 7, and was 0.54 eV off on average (8% of the insulator's calculated gap), mostly too low. That missed our marks, but beat predicting no change between like cases. Against 36 measured valence offsets at insulators, HSE06 was 0.73 eV off on average (36% of their size), mostly too low. That missed our marks, but beat predicting no change between like cases. HSE06's isotropic hyperfine couplings were a median of 22% from 9 measured ones. That missed our marks, but beat predicting no change between like cases."}], "members": [{"member": "0%: a vacancy of O, with orthorhombic HfO₂", "note": "In HSE06 these two charges are never the lowest together. In HSE06's charge +3 the passivant has left the vacancy's neighbours, and bonds only to O243. That charge's energies and levels are those of the open vacancy with the passivant beside it. Bare: In HSE06 these atoms have left their sites in the clean stack, by up to 1.6 Å: in charge +1, Si169. The energies and levels of such a charge include that rearrangement. With the passivant: In HSE06 these atoms have left their sites in the clean stack, by up to 2.1 Å: in charge +2, +1 and 0, Si169; in charge −1, Si169, O213 and O254. The energies and levels of such a charge include that rearrangement.", "HSE06": 2.27, "HISS": 2.91, "TASK": 1.75, "r²SCAN": 1.17}, {"member": "50%: a vacancy of O, with orthorhombic Hf₀.₅Zr₀.₅O₂", "note": "In HSE06 these two charges are never the lowest together. With the passivant: In HSE06 these atoms have left their sites in the clean stack, by up to 1.8 Å: in charge +2, +1, 0 and −1, Si169. The energies and levels of such a charge include that rearrangement. With the passivant: In charge 0 the atoms ended in different forms in HSE06 and r²SCAN, so part of their difference is one of structure.", "HSE06": 1.03, "HISS": 1.61, "TASK": 0.15}], "agreement": {"margin": 0.05, "HISS against HSE06": {"on_each_member's_sign": {"agree": 2, "disagree": 0}, "on_each_pair's_order": {"agree": 1, "disagree": 0}, "mean_difference": 0.61, "mean_absolute_difference_as_percent_of_the_mean_size": 37.0, "mean_absolute_difference_in_changes_between_members_as_percent_of_their_mean_size": 4.8}, "TASK against HSE06": {"on_each_member's_sign": {"agree": 2, "disagree": 0}, "on_each_pair's_order": {"agree": 1, "disagree": 0}, "mean_difference": -0.7, "mean_absolute_difference_as_percent_of_the_mean_size": 42.4, "mean_absolute_difference_in_changes_between_members_as_percent_of_their_mean_size": 29.0}}}, {"quantity": "the level +3/+1 with the passivant, in eV over the valence edge of the material that each member names", "methods_and_checks": [{"for": ["0%: a vacancy of O, with orthorhombic HfO₂"], "about": "Plane-wave PAW DFT, with waves that fade out about a cutoff of 510 eV and end at 561, the one k-point (¼, ¼, ¼) and 0.01 eV of Gaussian smearing. The meta-GGA r²SCAN and the screened hybrid HSE06 each relaxed all the atoms, at a fixed lattice. The learned potential PET-MAD proposed the forms. Each defect is in its lowest held charge, and a group such as OH is whole unless a note says otherwise. A layer's band edges are calculated apart, in the same functional on a k-mesh, and lined up by the potential at its inner atoms. They are the bulk material's, and lack a thin layer's confinement, though a monolayer's are those of the lone sheet. A crystal's have r²SCAN's shift from spin–orbit coupling, which nothing else has, and a glass's lie in the tails of its bands. Against 10 measured activation energies of H₂'s reaction with dangling bonds and of the H's loss, with zero-point terms, HSE06 was 0.35 eV off on average (16% of their size). That missed our marks, but beat predicting no change between like cases. The others' mean misses were: HISS 0.36 eV (17%), r²SCAN 0.39 eV (18%). At the Si and Ge of a channel, its barriers counted from H₂ in the gas were on average 0.33 eV too low (21%), and its energies to free an H atom 0.48 eV too high (18%). Some of the measured barriers count from H₂ dissolved in the oxide, which could move that first error by 0.1 eV (6%) either way. Those are all in Si, SiGe, SiC or SiO₂, and no other material's, passivant's or step's energy was checked. r²SCAN's anharmonic X–H stretches were on average 2.6% from 12 measured ones, some of them on free surfaces. That failed our check, as it did no better between like cases than predicting no change. Against 10 measured levels of dangling bonds at Si and SiC under SiO₂, HSE06 was 0.58 eV off on average (28% of the gap). That failed our check, as it did no better between like cases than predicting no change. On Si its +1/0 levels were on average 0.31 eV too low (28%), and its 0/−1 levels 0.13 eV too high (12%). On SiC those of a C adatom over a second-layer C, which may not be the measured centre, were 2.01 eV too high (62%). Against 46 measured levels of main-group defects in bulk crystals, placed in the middle of such stacks' channels, HSE06 gave a value for 43, and was 0.13 eV off on average (7% of the gap). That missed our marks, but beat predicting no change between like cases. Against 24 measured levels of transition metals placed likewise, HSE06 was 0.18 eV off on average (13% of the gap). That passed our check. Against 9 measured levels in insulators, which are less surely assigned, HSE06 gave a value for 7, and was 0.54 eV off on average (8% of the insulator's calculated gap), mostly too low. That missed our marks, but beat predicting no change between like cases. Against 36 measured valence offsets at insulators, HSE06 was 0.73 eV off on average (36% of their size), mostly too low. That missed our marks, but beat predicting no change between like cases. HSE06's isotropic hyperfine couplings were a median of 22% from 9 measured ones. That missed our marks, but beat predicting no change between like cases. For orthorhombic HfO₂(100) on amorphous SiO₂, the HSE06 barrier for holes from orthorhombic HfO₂ into amorphous SiO₂, as a mean over its interfaces, is 0.52 eV (52%) under the median of 2 laboratories' measurements."}, {"for": ["50%: a vacancy of O, with orthorhombic Hf₀.₅Zr₀.₅O₂"], "about": "Plane-wave PAW DFT, with waves that fade out about a cutoff of 510 eV and end at 561, the one k-point (¼, ¼, ¼) and 0.01 eV of Gaussian smearing. The meta-GGA r²SCAN and the screened hybrid HSE06 each relaxed all the atoms, at a fixed lattice. The learned potential PET-MAD proposed the forms. Each defect is in its lowest held charge, and a group such as OH is whole unless a note says otherwise. A layer's band edges are calculated apart, in the same functional on a k-mesh, and lined up by the potential at its inner atoms. They are the bulk material's, and lack a thin layer's confinement, though a monolayer's are those of the lone sheet. A crystal's have r²SCAN's shift from spin–orbit coupling, which nothing else has, and a glass's lie in the tails of its bands. Against 10 measured activation energies of H₂'s reaction with dangling bonds and of the H's loss, with zero-point terms, HSE06 was 0.35 eV off on average (16% of their size). That missed our marks, but beat predicting no change between like cases. The others' mean misses were: HISS 0.36 eV (17%), r²SCAN 0.39 eV (18%). At the Si and Ge of a channel, its barriers counted from H₂ in the gas were on average 0.33 eV too low (21%), and its energies to free an H atom 0.48 eV too high (18%). Some of the measured barriers count from H₂ dissolved in the oxide, which could move that first error by 0.1 eV (6%) either way. Those are all in Si, SiGe, SiC or SiO₂, and no other material's, passivant's or step's energy was checked. r²SCAN's anharmonic X–H stretches were on average 2.6% from 12 measured ones, some of them on free surfaces. That failed our check, as it did no better between like cases than predicting no change. Against 10 measured levels of dangling bonds at Si and SiC under SiO₂, HSE06 was 0.58 eV off on average (28% of the gap). That failed our check, as it did no better between like cases than predicting no change. On Si its +1/0 levels were on average 0.31 eV too low (28%), and its 0/−1 levels 0.13 eV too high (12%). On SiC those of a C adatom over a second-layer C, which may not be the measured centre, were 2.01 eV too high (62%). Against 46 measured levels of main-group defects in bulk crystals, placed in the middle of such stacks' channels, HSE06 gave a value for 43, and was 0.13 eV off on average (7% of the gap). That missed our marks, but beat predicting no change between like cases. Against 24 measured levels of transition metals placed likewise, HSE06 was 0.18 eV off on average (13% of the gap). That passed our check. Against 9 measured levels in insulators, which are less surely assigned, HSE06 gave a value for 7, and was 0.54 eV off on average (8% of the insulator's calculated gap), mostly too low. That missed our marks, but beat predicting no change between like cases. Against 36 measured valence offsets at insulators, HSE06 was 0.73 eV off on average (36% of their size), mostly too low. That missed our marks, but beat predicting no change between like cases. HSE06's isotropic hyperfine couplings were a median of 22% from 9 measured ones. That missed our marks, but beat predicting no change between like cases."}], "members": [{"member": "0%: a vacancy of O, with orthorhombic HfO₂", "note": "In HSE06's charge +3 the passivant has left the vacancy's neighbours, and bonds only to O243. That charge's energies and levels are those of the open vacancy with the passivant beside it. Bare: In HSE06 these atoms have left their sites in the clean stack, by up to 1.6 Å: in charge +1, Si169. The energies and levels of such a charge include that rearrangement. With the passivant: In HSE06 these atoms have left their sites in the clean stack, by up to 2.1 Å: in charge +2, +1 and 0, Si169; in charge −1, Si169, O213 and O254. The energies and levels of such a charge include that rearrangement.", "HSE06": 1.49, "HISS": 2.0, "TASK": 0.92, "r²SCAN": 0.64}, {"member": "50%: a vacancy of O, with orthorhombic Hf₀.₅Zr₀.₅O₂", "note": "With the passivant: In HSE06 these atoms have left their sites in the clean stack, by up to 1.8 Å: in charge +2, +1, 0 and −1, Si169. The energies and levels of such a charge include that rearrangement. With the passivant: In charge 0 the atoms ended in different forms in HSE06 and r²SCAN, so part of their difference is one of structure.", "HSE06": 0.88, "HISS": 1.37, "TASK": 0.13}], "agreement": {"margin": 0.05, "HISS against HSE06": {"on_each_member's_sign": {"agree": 2, "disagree": 0}, "on_each_pair's_order": {"agree": 1, "disagree": 0}, "mean_difference": 0.5, "mean_absolute_difference_as_percent_of_the_mean_size": 42.2, "mean_absolute_difference_in_changes_between_members_as_percent_of_their_mean_size": 3.3}, "TASK against HSE06": {"on_each_member's_sign": {"agree": 2, "disagree": 0}, "on_each_pair's_order": {"agree": 1, "disagree": 0}, "mean_difference": -0.66, "mean_absolute_difference_as_percent_of_the_mean_size": 55.7, "mean_absolute_difference_in_changes_between_members_as_percent_of_their_mean_size": 29.5}}}, {"quantity": "the level +2/+1 with the passivant, in eV over the valence edge of the material that each member names", "methods_and_checks": [{"for": ["0%: a vacancy of O, with orthorhombic HfO₂"], "about": "Plane-wave PAW DFT, with waves that fade out about a cutoff of 510 eV and end at 561, the one k-point (¼, ¼, ¼) and 0.01 eV of Gaussian smearing. The meta-GGA r²SCAN and the screened hybrid HSE06 each relaxed all the atoms, at a fixed lattice. The learned potential PET-MAD proposed the forms. Each defect is in its lowest held charge, and a group such as OH is whole unless a note says otherwise. A layer's band edges are calculated apart, in the same functional on a k-mesh, and lined up by the potential at its inner atoms. They are the bulk material's, and lack a thin layer's confinement, though a monolayer's are those of the lone sheet. A crystal's have r²SCAN's shift from spin–orbit coupling, which nothing else has, and a glass's lie in the tails of its bands. Against 10 measured activation energies of H₂'s reaction with dangling bonds and of the H's loss, with zero-point terms, HSE06 was 0.35 eV off on average (16% of their size). That missed our marks, but beat predicting no change between like cases. The others' mean misses were: HISS 0.36 eV (17%), r²SCAN 0.39 eV (18%). At the Si and Ge of a channel, its barriers counted from H₂ in the gas were on average 0.33 eV too low (21%), and its energies to free an H atom 0.48 eV too high (18%). Some of the measured barriers count from H₂ dissolved in the oxide, which could move that first error by 0.1 eV (6%) either way. Those are all in Si, SiGe, SiC or SiO₂, and no other material's, passivant's or step's energy was checked. r²SCAN's anharmonic X–H stretches were on average 2.6% from 12 measured ones, some of them on free surfaces. That failed our check, as it did no better between like cases than predicting no change. Against 10 measured levels of dangling bonds at Si and SiC under SiO₂, HSE06 was 0.58 eV off on average (28% of the gap). That failed our check, as it did no better between like cases than predicting no change. On Si its +1/0 levels were on average 0.31 eV too low (28%), and its 0/−1 levels 0.13 eV too high (12%). On SiC those of a C adatom over a second-layer C, which may not be the measured centre, were 2.01 eV too high (62%). Against 46 measured levels of main-group defects in bulk crystals, placed in the middle of such stacks' channels, HSE06 gave a value for 43, and was 0.13 eV off on average (7% of the gap). That missed our marks, but beat predicting no change between like cases. Against 24 measured levels of transition metals placed likewise, HSE06 was 0.18 eV off on average (13% of the gap). That passed our check. Against 9 measured levels in insulators, which are less surely assigned, HSE06 gave a value for 7, and was 0.54 eV off on average (8% of the insulator's calculated gap), mostly too low. That missed our marks, but beat predicting no change between like cases. Against 36 measured valence offsets at insulators, HSE06 was 0.73 eV off on average (36% of their size), mostly too low. That missed our marks, but beat predicting no change between like cases. HSE06's isotropic hyperfine couplings were a median of 22% from 9 measured ones. That missed our marks, but beat predicting no change between like cases. For orthorhombic HfO₂(100) on amorphous SiO₂, the HSE06 barrier for holes from orthorhombic HfO₂ into amorphous SiO₂, as a mean over its interfaces, is 0.52 eV (52%) under the median of 2 laboratories' measurements."}, {"for": ["50%: a vacancy of O, with orthorhombic Hf₀.₅Zr₀.₅O₂"], "about": "Plane-wave PAW DFT, with waves that fade out about a cutoff of 510 eV and end at 561, the one k-point (¼, ¼, ¼) and 0.01 eV of Gaussian smearing. The meta-GGA r²SCAN and the screened hybrid HSE06 each relaxed all the atoms, at a fixed lattice. The learned potential PET-MAD proposed the forms. Each defect is in its lowest held charge, and a group such as OH is whole unless a note says otherwise. A layer's band edges are calculated apart, in the same functional on a k-mesh, and lined up by the potential at its inner atoms. They are the bulk material's, and lack a thin layer's confinement, though a monolayer's are those of the lone sheet. A crystal's have r²SCAN's shift from spin–orbit coupling, which nothing else has, and a glass's lie in the tails of its bands. Against 10 measured activation energies of H₂'s reaction with dangling bonds and of the H's loss, with zero-point terms, HSE06 was 0.35 eV off on average (16% of their size). That missed our marks, but beat predicting no change between like cases. The others' mean misses were: HISS 0.36 eV (17%), r²SCAN 0.39 eV (18%). At the Si and Ge of a channel, its barriers counted from H₂ in the gas were on average 0.33 eV too low (21%), and its energies to free an H atom 0.48 eV too high (18%). Some of the measured barriers count from H₂ dissolved in the oxide, which could move that first error by 0.1 eV (6%) either way. Those are all in Si, SiGe, SiC or SiO₂, and no other material's, passivant's or step's energy was checked. r²SCAN's anharmonic X–H stretches were on average 2.6% from 12 measured ones, some of them on free surfaces. That failed our check, as it did no better between like cases than predicting no change. Against 10 measured levels of dangling bonds at Si and SiC under SiO₂, HSE06 was 0.58 eV off on average (28% of the gap). That failed our check, as it did no better between like cases than predicting no change. On Si its +1/0 levels were on average 0.31 eV too low (28%), and its 0/−1 levels 0.13 eV too high (12%). On SiC those of a C adatom over a second-layer C, which may not be the measured centre, were 2.01 eV too high (62%). Against 46 measured levels of main-group defects in bulk crystals, placed in the middle of such stacks' channels, HSE06 gave a value for 43, and was 0.13 eV off on average (7% of the gap). That missed our marks, but beat predicting no change between like cases. Against 24 measured levels of transition metals placed likewise, HSE06 was 0.18 eV off on average (13% of the gap). That passed our check. Against 9 measured levels in insulators, which are less surely assigned, HSE06 gave a value for 7, and was 0.54 eV off on average (8% of the insulator's calculated gap), mostly too low. That missed our marks, but beat predicting no change between like cases. Against 36 measured valence offsets at insulators, HSE06 was 0.73 eV off on average (36% of their size), mostly too low. That missed our marks, but beat predicting no change between like cases. HSE06's isotropic hyperfine couplings were a median of 22% from 9 measured ones. That missed our marks, but beat predicting no change between like cases."}], "members": [{"member": "0%: a vacancy of O, with orthorhombic HfO₂", "note": "In HSE06 these two charges are never the lowest together. In HSE06's charge +3 the passivant has left the vacancy's neighbours, and bonds only to O243. That charge's energies and levels are those of the open vacancy with the passivant beside it. Bare: In HSE06 these atoms have left their sites in the clean stack, by up to 1.6 Å: in charge +1, Si169. The energies and levels of such a charge include that rearrangement. With the passivant: In HSE06 these atoms have left their sites in the clean stack, by up to 2.1 Å: in charge +2, +1 and 0, Si169; in charge −1, Si169, O213 and O254. The energies and levels of such a charge include that rearrangement.", "HSE06": 0.71, "HISS": 1.1, "TASK": 0.1, "r²SCAN": 0.12}, {"member": "50%: a vacancy of O, with orthorhombic Hf₀.₅Zr₀.₅O₂", "note": "In HSE06 these two charges are never the lowest together. With the passivant: In HSE06 these atoms have left their sites in the clean stack, by up to 1.8 Å: in charge +2, +1, 0 and −1, Si169. The energies and levels of such a charge include that rearrangement. With the passivant: In charge 0 the atoms ended in different forms in HSE06 and r²SCAN, so part of their difference is one of structure.", "HSE06": 0.73, "HISS": 1.13, "TASK": 0.11, "r²SCAN": 0.15}], "agreement": {"margin": 0.05, "HISS against HSE06": {"on_each_member's_sign": {"agree": 2, "disagree": 0}, "on_each_pair's_order": {"agree": 0, "disagree": 0, "too_close_to_tell": 1}, "mean_difference": 0.395, "mean_absolute_difference_as_percent_of_the_mean_size": 54.9, "mean_absolute_difference_in_changes_between_members_as_percent_of_their_mean_size": null}, "TASK against HSE06": {"on_each_member's_sign": {"agree": 2, "disagree": 0}, "on_each_pair's_order": {"agree": 0, "disagree": 0, "too_close_to_tell": 1}, "mean_difference": -0.615, "mean_absolute_difference_as_percent_of_the_mean_size": 85.4, "mean_absolute_difference_in_changes_between_members_as_percent_of_their_mean_size": null}, "r²SCAN against HSE06": {"on_each_member's_sign": {"agree": 2, "disagree": 0}, "on_each_pair's_order": {"agree": 0, "disagree": 0, "too_close_to_tell": 1}, "mean_difference": -0.585, "mean_absolute_difference_as_percent_of_the_mean_size": 81.2, "mean_absolute_difference_in_changes_between_members_as_percent_of_their_mean_size": null}}}, {"quantity": "the level +1/0 with the passivant, in eV over the valence edge of the material that each member names", "methods_and_checks": [{"for": ["0%: a vacancy of O, with orthorhombic HfO₂"], "about": "Plane-wave PAW DFT, with waves that fade out about a cutoff of 510 eV and end at 561, the one k-point (¼, ¼, ¼) and 0.01 eV of Gaussian smearing. The meta-GGA r²SCAN and the screened hybrid HSE06 each relaxed all the atoms, at a fixed lattice. The learned potential PET-MAD proposed the forms. Each defect is in its lowest held charge, and a group such as OH is whole unless a note says otherwise. A layer's band edges are calculated apart, in the same functional on a k-mesh, and lined up by the potential at its inner atoms. They are the bulk material's, and lack a thin layer's confinement, though a monolayer's are those of the lone sheet. A crystal's have r²SCAN's shift from spin–orbit coupling, which nothing else has, and a glass's lie in the tails of its bands. Against 10 measured activation energies of H₂'s reaction with dangling bonds and of the H's loss, with zero-point terms, HSE06 was 0.35 eV off on average (16% of their size). That missed our marks, but beat predicting no change between like cases. The others' mean misses were: HISS 0.36 eV (17%), r²SCAN 0.39 eV (18%). At the Si and Ge of a channel, its barriers counted from H₂ in the gas were on average 0.33 eV too low (21%), and its energies to free an H atom 0.48 eV too high (18%). Some of the measured barriers count from H₂ dissolved in the oxide, which could move that first error by 0.1 eV (6%) either way. Those are all in Si, SiGe, SiC or SiO₂, and no other material's, passivant's or step's energy was checked. r²SCAN's anharmonic X–H stretches were on average 2.6% from 12 measured ones, some of them on free surfaces. That failed our check, as it did no better between like cases than predicting no change. Against 10 measured levels of dangling bonds at Si and SiC under SiO₂, HSE06 was 0.58 eV off on average (28% of the gap). That failed our check, as it did no better between like cases than predicting no change. On Si its +1/0 levels were on average 0.31 eV too low (28%), and its 0/−1 levels 0.13 eV too high (12%). On SiC those of a C adatom over a second-layer C, which may not be the measured centre, were 2.01 eV too high (62%). Against 46 measured levels of main-group defects in bulk crystals, placed in the middle of such stacks' channels, HSE06 gave a value for 43, and was 0.13 eV off on average (7% of the gap). That missed our marks, but beat predicting no change between like cases. Against 24 measured levels of transition metals placed likewise, HSE06 was 0.18 eV off on average (13% of the gap). That passed our check. Against 9 measured levels in insulators, which are less surely assigned, HSE06 gave a value for 7, and was 0.54 eV off on average (8% of the insulator's calculated gap), mostly too low. That missed our marks, but beat predicting no change between like cases. Against 36 measured valence offsets at insulators, HSE06 was 0.73 eV off on average (36% of their size), mostly too low. That missed our marks, but beat predicting no change between like cases. HSE06's isotropic hyperfine couplings were a median of 22% from 9 measured ones. That missed our marks, but beat predicting no change between like cases. For orthorhombic HfO₂(100) on amorphous SiO₂, the HSE06 barrier for holes from orthorhombic HfO₂ into amorphous SiO₂, as a mean over its interfaces, is 0.52 eV (52%) under the median of 2 laboratories' measurements."}, {"for": ["50%: a vacancy of O, with orthorhombic Hf₀.₅Zr₀.₅O₂"], "about": "Plane-wave PAW DFT, with waves that fade out about a cutoff of 510 eV and end at 561, the one k-point (¼, ¼, ¼) and 0.01 eV of Gaussian smearing. The meta-GGA r²SCAN and the screened hybrid HSE06 each relaxed all the atoms, at a fixed lattice. The learned potential PET-MAD proposed the forms. Each defect is in its lowest held charge, and a group such as OH is whole unless a note says otherwise. A layer's band edges are calculated apart, in the same functional on a k-mesh, and lined up by the potential at its inner atoms. They are the bulk material's, and lack a thin layer's confinement, though a monolayer's are those of the lone sheet. A crystal's have r²SCAN's shift from spin–orbit coupling, which nothing else has, and a glass's lie in the tails of its bands. Against 10 measured activation energies of H₂'s reaction with dangling bonds and of the H's loss, with zero-point terms, HSE06 was 0.35 eV off on average (16% of their size). That missed our marks, but beat predicting no change between like cases. The others' mean misses were: HISS 0.36 eV (17%), r²SCAN 0.39 eV (18%). At the Si and Ge of a channel, its barriers counted from H₂ in the gas were on average 0.33 eV too low (21%), and its energies to free an H atom 0.48 eV too high (18%). Some of the measured barriers count from H₂ dissolved in the oxide, which could move that first error by 0.1 eV (6%) either way. Those are all in Si, SiGe, SiC or SiO₂, and no other material's, passivant's or step's energy was checked. r²SCAN's anharmonic X–H stretches were on average 2.6% from 12 measured ones, some of them on free surfaces. That failed our check, as it did no better between like cases than predicting no change. Against 10 measured levels of dangling bonds at Si and SiC under SiO₂, HSE06 was 0.58 eV off on average (28% of the gap). That failed our check, as it did no better between like cases than predicting no change. On Si its +1/0 levels were on average 0.31 eV too low (28%), and its 0/−1 levels 0.13 eV too high (12%). On SiC those of a C adatom over a second-layer C, which may not be the measured centre, were 2.01 eV too high (62%). Against 46 measured levels of main-group defects in bulk crystals, placed in the middle of such stacks' channels, HSE06 gave a value for 43, and was 0.13 eV off on average (7% of the gap). That missed our marks, but beat predicting no change between like cases. Against 24 measured levels of transition metals placed likewise, HSE06 was 0.18 eV off on average (13% of the gap). That passed our check. Against 9 measured levels in insulators, which are less surely assigned, HSE06 gave a value for 7, and was 0.54 eV off on average (8% of the insulator's calculated gap), mostly too low. That missed our marks, but beat predicting no change between like cases. Against 36 measured valence offsets at insulators, HSE06 was 0.73 eV off on average (36% of their size), mostly too low. That missed our marks, but beat predicting no change between like cases. HSE06's isotropic hyperfine couplings were a median of 22% from 9 measured ones. That missed our marks, but beat predicting no change between like cases."}], "members": [{"member": "0%: a vacancy of O, with orthorhombic HfO₂", "note": "In HSE06 these two charges are never the lowest together. In HSE06's charge +3 the passivant has left the vacancy's neighbours, and bonds only to O243. That charge's energies and levels are those of the open vacancy with the passivant beside it. Bare: In HSE06 these atoms have left their sites in the clean stack, by up to 1.6 Å: in charge +1, Si169. The energies and levels of such a charge include that rearrangement. With the passivant: In HSE06 these atoms have left their sites in the clean stack, by up to 2.1 Å: in charge +2, +1 and 0, Si169; in charge −1, Si169, O213 and O254. The energies and levels of such a charge include that rearrangement.", "HSE06": 5.19, "HISS": 5.87, "TASK": 4.88, "r²SCAN": 4.22}, {"member": "50%: a vacancy of O, with orthorhombic Hf₀.₅Zr₀.₅O₂", "note": "In HSE06 these two charges are never the lowest together. With the passivant: In HSE06 these atoms have left their sites in the clean stack, by up to 1.8 Å: in charge +2, +1, 0 and −1, Si169. The energies and levels of such a charge include that rearrangement. With the passivant: In charge 0 the atoms ended in different forms in HSE06 and r²SCAN, so part of their difference is one of structure.", "HSE06": 5.22, "HISS": 5.84, "TASK": 4.83, "r²SCAN": 4.33}], "agreement": {"margin": 0.05, "HISS against HSE06": {"on_each_member's_sign": {"agree": 2, "disagree": 0}, "on_each_pair's_order": {"agree": 0, "disagree": 0, "too_close_to_tell": 1}, "mean_difference": 0.65, "mean_absolute_difference_as_percent_of_the_mean_size": 12.5, "mean_absolute_difference_in_changes_between_members_as_percent_of_their_mean_size": null}, "TASK against HSE06": {"on_each_member's_sign": {"agree": 2, "disagree": 0}, "on_each_pair's_order": {"agree": 0, "disagree": 0, "too_close_to_tell": 1}, "mean_difference": -0.35, "mean_absolute_difference_as_percent_of_the_mean_size": 6.7, "mean_absolute_difference_in_changes_between_members_as_percent_of_their_mean_size": null}, "r²SCAN against HSE06": {"on_each_member's_sign": {"agree": 2, "disagree": 0}, "on_each_pair's_order": {"agree": 0, "disagree": 0, "too_close_to_tell": 1}, "mean_difference": -0.93, "mean_absolute_difference_as_percent_of_the_mean_size": 17.9, "mean_absolute_difference_in_changes_between_members_as_percent_of_their_mean_size": null}}}, {"quantity": "the level +1/−1 with the passivant, in eV over the valence edge of the material that each member names", "methods_and_checks": [{"for": ["0%: a vacancy of O, with orthorhombic HfO₂"], "about": "Plane-wave PAW DFT, with waves that fade out about a cutoff of 510 eV and end at 561, the one k-point (¼, ¼, ¼) and 0.01 eV of Gaussian smearing. The meta-GGA r²SCAN and the screened hybrid HSE06 each relaxed all the atoms, at a fixed lattice. The learned potential PET-MAD proposed the forms. Each defect is in its lowest held charge, and a group such as OH is whole unless a note says otherwise. A layer's band edges are calculated apart, in the same functional on a k-mesh, and lined up by the potential at its inner atoms. They are the bulk material's, and lack a thin layer's confinement, though a monolayer's are those of the lone sheet. A crystal's have r²SCAN's shift from spin–orbit coupling, which nothing else has, and a glass's lie in the tails of its bands. Against 10 measured activation energies of H₂'s reaction with dangling bonds and of the H's loss, with zero-point terms, HSE06 was 0.35 eV off on average (16% of their size). That missed our marks, but beat predicting no change between like cases. The others' mean misses were: HISS 0.36 eV (17%), r²SCAN 0.39 eV (18%). At the Si and Ge of a channel, its barriers counted from H₂ in the gas were on average 0.33 eV too low (21%), and its energies to free an H atom 0.48 eV too high (18%). Some of the measured barriers count from H₂ dissolved in the oxide, which could move that first error by 0.1 eV (6%) either way. Those are all in Si, SiGe, SiC or SiO₂, and no other material's, passivant's or step's energy was checked. r²SCAN's anharmonic X–H stretches were on average 2.6% from 12 measured ones, some of them on free surfaces. That failed our check, as it did no better between like cases than predicting no change. Against 10 measured levels of dangling bonds at Si and SiC under SiO₂, HSE06 was 0.58 eV off on average (28% of the gap). That failed our check, as it did no better between like cases than predicting no change. On Si its +1/0 levels were on average 0.31 eV too low (28%), and its 0/−1 levels 0.13 eV too high (12%). On SiC those of a C adatom over a second-layer C, which may not be the measured centre, were 2.01 eV too high (62%). Against 46 measured levels of main-group defects in bulk crystals, placed in the middle of such stacks' channels, HSE06 gave a value for 43, and was 0.13 eV off on average (7% of the gap). That missed our marks, but beat predicting no change between like cases. Against 24 measured levels of transition metals placed likewise, HSE06 was 0.18 eV off on average (13% of the gap). That passed our check. Against 9 measured levels in insulators, which are less surely assigned, HSE06 gave a value for 7, and was 0.54 eV off on average (8% of the insulator's calculated gap), mostly too low. That missed our marks, but beat predicting no change between like cases. Against 36 measured valence offsets at insulators, HSE06 was 0.73 eV off on average (36% of their size), mostly too low. That missed our marks, but beat predicting no change between like cases. HSE06's isotropic hyperfine couplings were a median of 22% from 9 measured ones. That missed our marks, but beat predicting no change between like cases. For orthorhombic HfO₂(100) on amorphous SiO₂, the HSE06 barrier for holes from orthorhombic HfO₂ into amorphous SiO₂, as a mean over its interfaces, is 0.52 eV (52%) under the median of 2 laboratories' measurements."}, {"for": ["50%: a vacancy of O, with orthorhombic Hf₀.₅Zr₀.₅O₂"], "about": "Plane-wave PAW DFT, with waves that fade out about a cutoff of 510 eV and end at 561, the one k-point (¼, ¼, ¼) and 0.01 eV of Gaussian smearing. The meta-GGA r²SCAN and the screened hybrid HSE06 each relaxed all the atoms, at a fixed lattice. The learned potential PET-MAD proposed the forms. Each defect is in its lowest held charge, and a group such as OH is whole unless a note says otherwise. A layer's band edges are calculated apart, in the same functional on a k-mesh, and lined up by the potential at its inner atoms. They are the bulk material's, and lack a thin layer's confinement, though a monolayer's are those of the lone sheet. A crystal's have r²SCAN's shift from spin–orbit coupling, which nothing else has, and a glass's lie in the tails of its bands. Against 10 measured activation energies of H₂'s reaction with dangling bonds and of the H's loss, with zero-point terms, HSE06 was 0.35 eV off on average (16% of their size). That missed our marks, but beat predicting no change between like cases. The others' mean misses were: HISS 0.36 eV (17%), r²SCAN 0.39 eV (18%). At the Si and Ge of a channel, its barriers counted from H₂ in the gas were on average 0.33 eV too low (21%), and its energies to free an H atom 0.48 eV too high (18%). Some of the measured barriers count from H₂ dissolved in the oxide, which could move that first error by 0.1 eV (6%) either way. Those are all in Si, SiGe, SiC or SiO₂, and no other material's, passivant's or step's energy was checked. r²SCAN's anharmonic X–H stretches were on average 2.6% from 12 measured ones, some of them on free surfaces. That failed our check, as it did no better between like cases than predicting no change. Against 10 measured levels of dangling bonds at Si and SiC under SiO₂, HSE06 was 0.58 eV off on average (28% of the gap). That failed our check, as it did no better between like cases than predicting no change. On Si its +1/0 levels were on average 0.31 eV too low (28%), and its 0/−1 levels 0.13 eV too high (12%). On SiC those of a C adatom over a second-layer C, which may not be the measured centre, were 2.01 eV too high (62%). Against 46 measured levels of main-group defects in bulk crystals, placed in the middle of such stacks' channels, HSE06 gave a value for 43, and was 0.13 eV off on average (7% of the gap). That missed our marks, but beat predicting no change between like cases. Against 24 measured levels of transition metals placed likewise, HSE06 was 0.18 eV off on average (13% of the gap). That passed our check. Against 9 measured levels in insulators, which are less surely assigned, HSE06 gave a value for 7, and was 0.54 eV off on average (8% of the insulator's calculated gap), mostly too low. That missed our marks, but beat predicting no change between like cases. Against 36 measured valence offsets at insulators, HSE06 was 0.73 eV off on average (36% of their size), mostly too low. That missed our marks, but beat predicting no change between like cases. HSE06's isotropic hyperfine couplings were a median of 22% from 9 measured ones. That missed our marks, but beat predicting no change between like cases."}], "members": [{"member": "0%: a vacancy of O, with orthorhombic HfO₂", "note": "In HSE06's charge +3 the passivant has left the vacancy's neighbours, and bonds only to O243. That charge's energies and levels are those of the open vacancy with the passivant beside it. Bare: In HSE06 these atoms have left their sites in the clean stack, by up to 1.6 Å: in charge +1, Si169. The energies and levels of such a charge include that rearrangement. With the passivant: In HSE06 these atoms have left their sites in the clean stack, by up to 2.1 Å: in charge +2, +1 and 0, Si169; in charge −1, Si169, O213 and O254. The energies and levels of such a charge include that rearrangement.", "HSE06": 4.4, "HISS": 5.17, "TASK": 3.92, "r²SCAN": 3.52}, {"member": "50%: a vacancy of O, with orthorhombic Hf₀.₅Zr₀.₅O₂", "note": "With the passivant: In HSE06 these atoms have left their sites in the clean stack, by up to 1.8 Å: in charge +2, +1, 0 and −1, Si169. The energies and levels of such a charge include that rearrangement. With the passivant: In charge 0 the atoms ended in different forms in HSE06 and r²SCAN, so part of their difference is one of structure.", "HSE06": 4.55, "HISS": 5.29, "TASK": 4.22, "r²SCAN": 3.71}], "agreement": {"margin": 0.05, "HISS against HSE06": {"on_each_member's_sign": {"agree": 2, "disagree": 0}, "on_each_pair's_order": {"agree": 1, "disagree": 0}, "mean_difference": 0.755, "mean_absolute_difference_as_percent_of_the_mean_size": 16.9, "mean_absolute_difference_in_changes_between_members_as_percent_of_their_mean_size": 20.0}, "TASK against HSE06": {"on_each_member's_sign": {"agree": 2, "disagree": 0}, "on_each_pair's_order": {"agree": 1, "disagree": 0}, "mean_difference": -0.405, "mean_absolute_difference_as_percent_of_the_mean_size": 9.1, "mean_absolute_difference_in_changes_between_members_as_percent_of_their_mean_size": 100.0}, "r²SCAN against HSE06": {"on_each_member's_sign": {"agree": 2, "disagree": 0}, "on_each_pair's_order": {"agree": 1, "disagree": 0}, "mean_difference": -0.86, "mean_absolute_difference_as_percent_of_the_mean_size": 19.2, "mean_absolute_difference_in_changes_between_members_as_percent_of_their_mean_size": 26.7}}}, {"quantity": "the level 0/−1 with the passivant, in eV over the valence edge of the material that each member names", "methods_and_checks": [{"for": ["0%: a vacancy of O, with orthorhombic HfO₂"], "about": "Plane-wave PAW DFT, with waves that fade out about a cutoff of 510 eV and end at 561, the one k-point (¼, ¼, ¼) and 0.01 eV of Gaussian smearing. The meta-GGA r²SCAN and the screened hybrid HSE06 each relaxed all the atoms, at a fixed lattice. The learned potential PET-MAD proposed the forms. Each defect is in its lowest held charge, and a group such as OH is whole unless a note says otherwise. A layer's band edges are calculated apart, in the same functional on a k-mesh, and lined up by the potential at its inner atoms. They are the bulk material's, and lack a thin layer's confinement, though a monolayer's are those of the lone sheet. A crystal's have r²SCAN's shift from spin–orbit coupling, which nothing else has, and a glass's lie in the tails of its bands. Against 10 measured activation energies of H₂'s reaction with dangling bonds and of the H's loss, with zero-point terms, HSE06 was 0.35 eV off on average (16% of their size). That missed our marks, but beat predicting no change between like cases. The others' mean misses were: HISS 0.36 eV (17%), r²SCAN 0.39 eV (18%). At the Si and Ge of a channel, its barriers counted from H₂ in the gas were on average 0.33 eV too low (21%), and its energies to free an H atom 0.48 eV too high (18%). Some of the measured barriers count from H₂ dissolved in the oxide, which could move that first error by 0.1 eV (6%) either way. Those are all in Si, SiGe, SiC or SiO₂, and no other material's, passivant's or step's energy was checked. r²SCAN's anharmonic X–H stretches were on average 2.6% from 12 measured ones, some of them on free surfaces. That failed our check, as it did no better between like cases than predicting no change. Against 10 measured levels of dangling bonds at Si and SiC under SiO₂, HSE06 was 0.58 eV off on average (28% of the gap). That failed our check, as it did no better between like cases than predicting no change. On Si its +1/0 levels were on average 0.31 eV too low (28%), and its 0/−1 levels 0.13 eV too high (12%). On SiC those of a C adatom over a second-layer C, which may not be the measured centre, were 2.01 eV too high (62%). Against 46 measured levels of main-group defects in bulk crystals, placed in the middle of such stacks' channels, HSE06 gave a value for 43, and was 0.13 eV off on average (7% of the gap). That missed our marks, but beat predicting no change between like cases. Against 24 measured levels of transition metals placed likewise, HSE06 was 0.18 eV off on average (13% of the gap). That passed our check. Against 9 measured levels in insulators, which are less surely assigned, HSE06 gave a value for 7, and was 0.54 eV off on average (8% of the insulator's calculated gap), mostly too low. That missed our marks, but beat predicting no change between like cases. Against 36 measured valence offsets at insulators, HSE06 was 0.73 eV off on average (36% of their size), mostly too low. That missed our marks, but beat predicting no change between like cases. HSE06's isotropic hyperfine couplings were a median of 22% from 9 measured ones. That missed our marks, but beat predicting no change between like cases. For orthorhombic HfO₂(100) on amorphous SiO₂, the HSE06 barrier for holes from orthorhombic HfO₂ into amorphous SiO₂, as a mean over its interfaces, is 0.52 eV (52%) under the median of 2 laboratories' measurements."}, {"for": ["50%: a vacancy of O, with orthorhombic Hf₀.₅Zr₀.₅O₂"], "about": "Plane-wave PAW DFT, with waves that fade out about a cutoff of 510 eV and end at 561, the one k-point (¼, ¼, ¼) and 0.01 eV of Gaussian smearing. The meta-GGA r²SCAN and the screened hybrid HSE06 each relaxed all the atoms, at a fixed lattice. The learned potential PET-MAD proposed the forms. Each defect is in its lowest held charge, and a group such as OH is whole unless a note says otherwise. A layer's band edges are calculated apart, in the same functional on a k-mesh, and lined up by the potential at its inner atoms. They are the bulk material's, and lack a thin layer's confinement, though a monolayer's are those of the lone sheet. A crystal's have r²SCAN's shift from spin–orbit coupling, which nothing else has, and a glass's lie in the tails of its bands. Against 10 measured activation energies of H₂'s reaction with dangling bonds and of the H's loss, with zero-point terms, HSE06 was 0.35 eV off on average (16% of their size). That missed our marks, but beat predicting no change between like cases. The others' mean misses were: HISS 0.36 eV (17%), r²SCAN 0.39 eV (18%). At the Si and Ge of a channel, its barriers counted from H₂ in the gas were on average 0.33 eV too low (21%), and its energies to free an H atom 0.48 eV too high (18%). Some of the measured barriers count from H₂ dissolved in the oxide, which could move that first error by 0.1 eV (6%) either way. Those are all in Si, SiGe, SiC or SiO₂, and no other material's, passivant's or step's energy was checked. r²SCAN's anharmonic X–H stretches were on average 2.6% from 12 measured ones, some of them on free surfaces. That failed our check, as it did no better between like cases than predicting no change. Against 10 measured levels of dangling bonds at Si and SiC under SiO₂, HSE06 was 0.58 eV off on average (28% of the gap). That failed our check, as it did no better between like cases than predicting no change. On Si its +1/0 levels were on average 0.31 eV too low (28%), and its 0/−1 levels 0.13 eV too high (12%). On SiC those of a C adatom over a second-layer C, which may not be the measured centre, were 2.01 eV too high (62%). Against 46 measured levels of main-group defects in bulk crystals, placed in the middle of such stacks' channels, HSE06 gave a value for 43, and was 0.13 eV off on average (7% of the gap). That missed our marks, but beat predicting no change between like cases. Against 24 measured levels of transition metals placed likewise, HSE06 was 0.18 eV off on average (13% of the gap). That passed our check. Against 9 measured levels in insulators, which are less surely assigned, HSE06 gave a value for 7, and was 0.54 eV off on average (8% of the insulator's calculated gap), mostly too low. That missed our marks, but beat predicting no change between like cases. Against 36 measured valence offsets at insulators, HSE06 was 0.73 eV off on average (36% of their size), mostly too low. That missed our marks, but beat predicting no change between like cases. HSE06's isotropic hyperfine couplings were a median of 22% from 9 measured ones. That missed our marks, but beat predicting no change between like cases."}], "members": [{"member": "0%: a vacancy of O, with orthorhombic HfO₂", "note": "In HSE06 these two charges are never the lowest together. In HSE06's charge +3 the passivant has left the vacancy's neighbours, and bonds only to O243. That charge's energies and levels are those of the open vacancy with the passivant beside it. Bare: In HSE06 these atoms have left their sites in the clean stack, by up to 1.6 Å: in charge +1, Si169. The energies and levels of such a charge include that rearrangement. With the passivant: In HSE06 these atoms have left their sites in the clean stack, by up to 2.1 Å: in charge +2, +1 and 0, Si169; in charge −1, Si169, O213 and O254. The energies and levels of such a charge include that rearrangement.", "HSE06": 3.6, "HISS": 4.46, "TASK": 2.96, "r²SCAN": 2.83}, {"member": "50%: a vacancy of O, with orthorhombic Hf₀.₅Zr₀.₅O₂", "note": "In HSE06 these two charges are never the lowest together. With the passivant: In HSE06 these atoms have left their sites in the clean stack, by up to 1.8 Å: in charge +2, +1, 0 and −1, Si169. The energies and levels of such a charge include that rearrangement. With the passivant: In charge 0 the atoms ended in different forms in HSE06 and r²SCAN, so part of their difference is one of structure.", "HSE06": 3.87, "HISS": 4.74, "TASK": 3.6, "r²SCAN": 3.09}], "agreement": {"margin": 0.05, "HISS against HSE06": {"on_each_member's_sign": {"agree": 2, "disagree": 0}, "on_each_pair's_order": {"agree": 1, "disagree": 0}, "mean_difference": 0.865, "mean_absolute_difference_as_percent_of_the_mean_size": 23.2, "mean_absolute_difference_in_changes_between_members_as_percent_of_their_mean_size": 3.7}, "TASK against HSE06": {"on_each_member's_sign": {"agree": 2, "disagree": 0}, "on_each_pair's_order": {"agree": 1, "disagree": 0}, "mean_difference": -0.455, "mean_absolute_difference_as_percent_of_the_mean_size": 12.2, "mean_absolute_difference_in_changes_between_members_as_percent_of_their_mean_size": 137.0}, "r²SCAN against HSE06": {"on_each_member's_sign": {"agree": 2, "disagree": 0}, "on_each_pair's_order": {"agree": 1, "disagree": 0}, "mean_difference": -0.775, "mean_absolute_difference_as_percent_of_the_mean_size": 20.7, "mean_absolute_difference_in_changes_between_members_as_percent_of_their_mean_size": 3.7}}}]}